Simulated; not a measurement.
{"material": "amorphous Ge₅Se₇₈S₁₇", "family": "selector and phase-change alloys", "design": {"base": "Se", "second": "S", "second_percent": 17, "third": "Ge", "third_percent": 5, "fourth": null, "fourth_percent": 0}, "nominal_atomic_percent": {"Ge": 5.0, "S": 17.0, "Se": 78.0}, "method": "One cell of this glass, which learned potentials quenched from the melt and DFT then relaxed. One cell's values scatter about the glass's. The melts were cooled under a load, which was chosen to bring six trial glasses near their measured densities. So fast a quench leaves more disorder than a real glass has, and the composition may really crystallise or unmix. VASP then calculated the cells in r²SCAN+rVV10 at one k-point, without spin. A cell counts as relaxed if no force is over 0.15 eV/Å. A learned potential proposes how the ions follow a strain or a field, and directions in which it slides are pinned. That can leave one cell's modulus a fifth too high. The moduli are Voigt's averages, an upper bound. Neighbours are counted within 0.4 Å of the sum of their covalent radii but not across four-membered rings, and their means are over the atoms. The mean bond length averages each kind of bond's median. The formation energy is from the elements' crystals and molecules, whose runs had their own cutoff and k-meshes, with no correction. The electrons' responses are plain r²SCAN's. The spectrum is of independent electrons on a finer mesh, with the empty bands raised by HSE06's shift. Tauc's line is fitted where α is 100,000 to 400,000 per cm. The index is at 1550 nm, from that spectrum alone. The index leaves out the defects' absorption, below the Tauc gap or under 0.25 eV in r²SCAN. A nearly gapless cell's index can be a fifth from the others'.", "check_against_measurements": {"summary": "Against measurements on chalcogenide films and glasses, this method's mean error, and its root-mean-square error in a change, were: density 3% low and 4% (32 cases, and 1 with no value); Young's modulus 14% low and 20% (32 cases); index 7% high and 11% (18 cases); dielectric constant κ 4% high and 24% (8 cases, and 2 with no value); Tauc gap 22% low and 29% (27 cases). Over amorphous materials of all sorts, they were 1% high and 2% for 50 bond lengths, and 1% high and 13% for 53 coordination numbers. Between like materials the Tauc gap did no better than predicting no change. There were too few cases to judge dielectric constant κ. No formation energy or thermal conductivity was compared.", "properties": {"density": {"bar": "met", "least_change_taken_as_resolved": "10%"}, "Young's modulus": {"bar": "missed, with an error in a change of 20%, against a bar of 13% and 44% for predicting no change", "least_change_taken_as_resolved": "22%"}, "refractive index": {"bar": "missed, with an error in a change of 11%, against a bar of 3.5% and 22% for predicting no change", "least_change_taken_as_resolved": "13%"}, "mean bond length": {"bar": "missed, with an error in a change of 2.7% among films, against a bar of 2% and 22% for predicting no change", "least_change_taken_as_resolved": "4%"}, "mean coordination number": {"bar": "missed, with an error in a change of 13% (15% among films), against a bar of 10% and 69% for predicting no change", "least_change_taken_as_resolved": "17%"}}, "failed": {"Tauc gap, between like materials": "an error in a change of 29%, against a bar of 9% and 24% for predicting no change"}}, "atoms_in_the_cell": {"Ge": 5, "S": 17, "Se": 78}, "density_g_per_cm3": 3.855, "youngs_modulus_gpa": 10.325, "mean_coordination": 2.1, "mean_bond_length_angstrom": 2.315, "formation_energy_ev_per_atom": 0.04, "bulk_modulus_gpa": 8.985, "shear_modulus_gpa": 3.946, "failures": [], "structure_from_the_learned_potential": {"cubic_cell_side_angstrom": 14.531, "positions_angstrom": {"Ge": [[8.349, 13.542, 6.506], [1.851, 6.909, 9.935], [3.131, 4.33, 3.518], [7.555, 13.998, 0.613], [5.353, 12.054, 7.662]], "S": [[6.905, 0.908, 2.221], [0.836, 5.581, 11.428], [2.634, 4.074, 1.354], [7.117, 8.538, 9.211], [10.745, 11.055, 11.057], [8.07, 2.993, 9.152], [0.632, 9.568, 4.398], [4.185, 6.32, 3.438], [12.588, 8.322, 14.426], [7.981, 8.912, 11.0], [10.274, 11.176, 14.415], [3.529, 5.855, 7.146], [6.425, 8.426, 5.798], [3.758, 3.714, 11.904], [2.928, 1.87, 12.152], [1.677, 5.711, 8.024], [7.295, 12.034, 1.766]], "Se": [[13.91, 2.574, 12.876], [0.683, 8.092, 6.031], [6.412, 0.339, 6.165], [14.224, 0.437, 11.88], [0.663, 8.959, 9.777], [4.468, 9.428, 5.51], [5.189, 12.992, 5.472], [0.743, 9.534, 12.077], [3.969, 8.641, 12.099], [0.829, 14.258, 8.876], [12.914, 4.824, 2.227], [8.095, 3.487, 12.785], [6.729, 3.259, 10.833], [1.128, 4.739, 4.726], [2.149, 13.476, 7.115], [8.714, 5.696, 12.878], [1.643, 8.333, 1.026], [14.131, 5.228, 0.181], [11.679, 3.081, 12.426], [13.006, 9.6, 12.678], [3.158, 12.123, 10.599], [6.086, 5.685, 2.546], [1.38, 14.287, 3.534], [11.607, 13.139, 5.016], [2.932, 11.873, 0.763], [6.656, 6.825, 13.457], [0.706, 12.927, 5.306], [11.058, 3.873, 8.72], [10.868, 3.006, 4.583], [11.156, 8.581, 3.653], [9.814, 14.486, 14.497], [11.57, 4.796, 10.794], [8.883, 3.096, 5.768], [7.41, 6.365, 8.825], [7.87, 12.937, 11.966], [8.449, 0.754, 9.349], [10.361, 1.844, 2.522], [12.726, 13.775, 13.178], [3.36, 9.694, 1.658], [4.511, 2.567, 4.318], [8.051, 5.279, 5.339], [13.506, 11.642, 1.483], [1.004, 2.046, 8.797], [10.828, 12.347, 9.305], [13.691, 13.892, 0.811], [11.203, 11.472, 1.93], [1.841, 2.041, 1.032], [3.974, 10.125, 7.701], [5.55, 5.308, 0.255], [8.995, 6.516, 7.066], [8.849, 8.649, 3.353], [7.992, 9.868, 5.197], [12.818, 11.793, 8.153], [9.951, 0.416, 7.57], [3.325, 13.292, 2.572], [12.961, 7.965, 6.81], [7.71, 11.738, 7.951], [9.348, 12.916, 4.44], [4.794, 10.782, 11.788], [12.073, 11.059, 6.081], [9.395, 0.175, 12.141], [6.831, 10.456, 0.357], [12.989, 4.294, 7.428], [4.651, 13.506, 9.455], [14.323, 8.653, 2.606], [14.206, 3.387, 3.457], [6.17, 14.001, 13.2], [12.211, 6.221, 13.852], [2.451, 5.241, 12.87], [13.897, 2.215, 7.057], [10.18, 8.955, 10.651], [3.469, 1.073, 14.168], [4.187, 7.224, 10.222], [8.271, 2.624, 1.906], [9.015, 9.441, 14.402], [4.644, 4.021, 7.708], [11.793, 6.806, 5.146], [3.552, 2.372, 6.461]]}}, "structure_relaxed_by_dft": {"cubic_cell_side_angstrom": 14.493, "positions_angstrom": {"Ge": [[8.266, 13.657, 6.404], [1.806, 6.973, 9.898], [3.147, 4.666, 3.528], [7.516, 13.669, 0.561], [5.244, 12.266, 7.621]], "S": [[6.758, 0.382, 2.307], [0.863, 5.58, 11.406], [2.599, 4.315, 1.369], [7.141, 8.599, 9.298], [10.977, 10.867, 10.963], [8.046, 2.987, 9.038], [0.557, 9.711, 4.425], [4.251, 6.647, 3.349], [12.548, 8.173, 0.071], [8.114, 8.923, 11.048], [10.308, 11.045, 14.32], [3.547, 5.758, 7.26], [6.441, 8.442, 5.986], [3.919, 4.032, 11.919], [3.313, 2.113, 12.241], [1.611, 5.826, 7.937], [7.322, 11.644, 1.63]], "Se": [[14.107, 2.473, 12.88], [0.681, 8.21, 6.046], [6.381, 0.607, 6.268], [0.086, 0.305, 11.965], [0.619, 9.038, 9.915], [4.496, 9.401, 5.649], [5.022, 13.345, 5.502], [0.791, 9.411, 12.255], [3.966, 8.671, 12.08], [0.621, 13.824, 8.873], [12.863, 4.512, 2.245], [8.135, 3.381, 12.717], [6.775, 3.081, 10.785], [1.086, 4.949, 4.688], [1.505, 12.637, 7.019], [8.776, 5.591, 12.79], [1.549, 8.295, 1.137], [14.099, 5.106, 0.247], [11.864, 2.898, 12.377], [13.021, 9.544, 12.929], [3.192, 12.131, 10.576], [6.1, 5.851, 2.481], [1.467, 14.468, 3.675], [11.368, 13.149, 4.848], [2.628, 11.919, 0.857], [6.736, 6.791, 13.272], [0.231, 13.064, 5.08], [11.222, 3.65, 8.666], [10.495, 2.924, 4.367], [11.109, 8.283, 3.605], [9.749, 14.36, 0.028], [11.709, 4.597, 10.741], [8.551, 3.256, 5.544], [7.397, 6.417, 8.933], [7.972, 12.805, 11.844], [8.623, 0.797, 9.268], [9.751, 2.713, 2.032], [12.921, 13.596, 13.051], [3.191, 9.761, 1.741], [4.624, 2.958, 4.282], [8.003, 5.543, 5.408], [13.403, 11.746, 1.603], [1.277, 1.544, 8.572], [10.715, 12.231, 9.269], [13.534, 13.95, 0.831], [11.084, 11.431, 1.92], [2.199, 2.166, 1.116], [3.974, 10.265, 7.79], [5.561, 5.392, 0.191], [9.071, 6.481, 7.267], [8.788, 8.568, 3.376], [7.972, 9.862, 5.175], [12.613, 11.818, 7.93], [10.049, 0.357, 7.448], [3.239, 13.222, 2.699], [12.929, 7.969, 6.81], [7.584, 11.823, 7.803], [9.111, 12.969, 4.28], [4.846, 10.784, 11.769], [11.83, 11.045, 5.887], [9.445, 0.081, 12.158], [6.965, 10.063, 0.189], [13.166, 4.049, 7.41], [4.626, 13.626, 9.513], [14.185, 8.743, 2.682], [14.315, 3.3, 3.557], [6.168, 13.728, 13.081], [12.182, 6.09, 13.865], [2.468, 5.426, 12.873], [14.14, 2.013, 6.89], [10.287, 8.817, 10.559], [4.006, 1.49, 14.258], [4.147, 7.288, 10.131], [7.486, 2.479, 1.968], [9.232, 9.178, 14.332], [4.392, 3.791, 7.817], [11.816, 6.654, 5.205], [3.439, 2.354, 6.218]]}}, "run_times": ["melt and quench on a learned NEP in LAMMPS, and an anneal on PET-MAD-S 1.6, 6 runs (100 atoms): 1,018 to 1,081 s each on 4 vCPUs (AMD EPYC).", "r²SCAN+rVV10 relaxation in VASP, 6 runs (100 atoms): 785 to 3,427 s each on 16 vCPUs (AMD EPYC, Intel Xeon).", "r²SCAN response to a field in VASP, 4 runs (100 atoms): 1,822 to 4,208 s each on 16 vCPUs (AMD EPYC).", "r²SCAN+rVV10 force constants in VASP, 4 runs (100 atoms): 643 to 1,033 s each on 16 vCPUs (AMD EPYC).", "r²SCAN+rVV10 elastic constants in VASP, 6 runs (100 atoms): 953 to 1,639 s each on 16 vCPUs (AMD EPYC).", "HSE06 levels in VASP, 4 runs (100 atoms): 178 to 354 s each on 16 vCPUs (AMD EPYC, Intel Xeon).", "r²SCAN optical spectrum in VASP, 4 runs (100 atoms): 814 to 1,018 s each on 16 vCPUs (AMD EPYC)."]}